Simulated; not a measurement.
{"formula": "CuMnTeSe", "space_group": "R3m", "property": "band gap", "method": {"name": "HSE06, without phonons or spin–orbit coupling", "program": "dft", "known_error": "In our tests HSE06 left no gap in two magnets that are measured to have one of about 1 eV or more."}, "notes": ["The calculation keeps the crystal's symmetry, so it could miss a gap that needs orbitals or charges to order, or atoms to pair.", "The remaining notes are on the crystal's structure and ground state.", "Without a U, r²SCAN+rVV10 can turn an insulating sulfide or selenide with moments into a metal, as r²SCAN did GaV₄S₈ in our tests, though most such metals had no gap in HSE06 either.", "r²SCAN+rVV10 can give a metal moments that are too large, or that the real one lacks, and can choose the wrong order."], "caution": "The crystal's structure or ground state is in some doubt; see the notes after the results.", "structure": {"cell": {"a": 4.072, "c": 20.528}, "sites": [["Cu", "3a", 0, 0, 0], ["Mn", "3a", 0, 0, 0.4898], ["Te", "3a", 0, 0, 0.6214], ["Se", "3a", 0, 0, 0.1164]], "relaxed_in": "r²SCAN+rVV10", "starting_structure": "a calculated one from the Alexandria database"}, "values": {"band_gap_eV": 0.0}, "ground_state": {"method": "r²SCAN+rVV10", "program": "dft", "energy_above_hull_meV_per_atom": 82, "band_gap_eV": 0.0, "band_gap_with_spin_orbit_eV": 0.0, "magnetic_order": "antiferromagnetic"}, "notes_on_the_results": {"notes": ["The remaining notes are on the crystal's structure and ground state.", "In its magnetic order, a distortion strains the crystal by up to 1.8%, which is averaged out in the structure that is given."]}, "run_times": {"this_property": ["HSE06 single point with band energies, 2 runs (8 atoms, 80 k-points, bands at 10 k-points, spin-polarised): 64 to 68 s each on 16 vCPUs (AMD EPYC).", "PBEsol+U single point, 2 runs (8 atoms, 18 k-points, spin-polarised): 6 to 8 s each on 4 vCPUs (AMD EPYC).", "PBEsol+U search for the lowest filling of the orbitals (8 atoms, 18 k-points, spin-polarised, light settings): 6 s on 4 vCPUs (AMD EPYC).", "Together these used 37 vCPU-minutes."]}}